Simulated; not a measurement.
{"formula": "SbOF3", "space_group": "Immm", "property": "refractive index and optical absorption", "method": {"name": "r²SCAN+rVV10 by independent particles, moved to HSE06's gap, without excitons, local fields, phonons or spin–orbit coupling", "program": "dft", "known_error": "In our tests on 54 crystals with direct gaps over 1.2 eV, it missed the refractive index measured below the gap by 3% on average, while Abbe numbers were about a quarter too high, and absorption near the edge was often only half the measured."}, "notes": ["Local fields would lower the index and the absorption most for light polarised perpendicular to its layers. In our tests on four layered semiconductors, that index less the one within the layers was 0.2 to 0.6 too high, so a large birefringence may be half the real one, and a small one many times too small or of the wrong sign. If p, d or f levels of Sb form a band edge, spin–orbit coupling mixes them, which can brighten a weak or forbidden transition, though not one that parity forbids, and can shrink the spread between polarisations.", "The onsets share the error of HSE06's gap. In our tests on 31 oxides and halides of Zn, Cd, Ga, In, Ge, Sn or Sb, HSE06's gap was nearly always narrower than the measured one, by 0.55 eV on average.", "The remaining notes are on the crystal's structure and ground state.", "The gap of a halide in r²SCAN+rVV10 is typically 25 to 35% too narrow, by our tests."], "caution": "The crystal's structure or ground state is in some doubt; see the notes after the results.", "values": {"refractive_index_at_long_wavelengths": 1.63, "electronic_permittivity": 2.67, "refractive_index_at_589_nm": 1.65, "refractive_index_at_589_nm_by_polarisation": {"along a": 1.71, "along b": 1.6, "along c": 1.65}, "birefringence_at_long_wavelengths": 0.106, "birefringence_at_589_nm": 0.111, "abbe_number": 43, "onset_of_direct_absorption_at_1_per_μm_eV": 4.26, "onset_above_band_gap_eV": 0.51, "onset_of_direct_absorption_at_10_per_μm_eV": 5.64, "direct_absorption_at_589_nm_per_μm": 0, "efficiency_of_an_ideal_solar_cell_0.5_μm_thick_by_direct_absorption_percent": 0.0}, "structure": {"cell": {"a": 3.748, "b": 4.066, "c": 8.143}, "sites": [["Sb", "2a", 0, 0, 0], ["O", "2b", 0, 0.5, 0.5], ["F", "2d", 0.5, 0, 0.5], ["F", "4i", 0, 0, 0.2293]], "relaxed_in": "r²SCAN+rVV10", "starting_structure": "a calculated one from the Materials Project"}, "ground_state": {"method": "r²SCAN+rVV10", "program": "dft", "energy_above_hull_meV_per_atom": 37, "magnetic_order": "none"}, "notes_on_the_results": {"notes": ["Every transition is moved up by 1.18 eV, which makes the least direct gap 4.21 eV, as in HSE06. The band gap in HSE06 is 3.76 eV, and without phonons nothing is absorbed between the two.", "The transition across r²SCAN+rVV10's least direct gap, at Γ, is weak: its Kane energy 2|p|²/m is 0.71 eV, as a mean over polarisations (0.00 along a, 0.00 along b and 2.1 along c). The first transition at that point whose mean Kane energy is 1 eV or more lies 2.71 eV higher.", "Some polarisation reaches 1 per μm at 4.21 eV, and at 5.07 eV all of them do, a spread of 0.86 eV. By axis, it is first reached at 5.07 eV along a, 4.57 eV along b and 4.21 eV along c.", "Up to 11 eV, the mean ε₂, smoothed by 0.1 eV, has peaks of 1.8 at 8.5 eV and 1.6 at 9.6 eV.", "The remaining notes are on the crystal's structure and ground state.", "Another structure of this formula, one built by analogy with a form of IOF₃, in space group P2_12_12_1, whose strongest bonds, judged by their lengths, form a three-dimensional network, lies 31 meV per atom below the crystal."]}, "run_times": {"this_property": ["HSE06 single point with band energies (5 atoms, 128 k-points, bands at 1 k-point): 6 s on 16 vCPUs (AMD EPYC).", "r²SCAN+rVV10 single point with independent-particle optics (5 atoms, 256 k-points, 36 bands, k·p interpolation between the k-points): 61 s on 4 vCPUs (Intel Xeon).", "r²SCAN+rVV10 single point with independent-particle optics (5 atoms, 256 k-points, 1 k-point for the optics, 9 empty bands): 12 s on 4 vCPUs (Intel Xeon).", "Together these used 6.5 vCPU-minutes."]}}